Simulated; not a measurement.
{"formula": "ScMnCu4Zn2", "space_group": "P4/mmm", "property": "plasma frequency and Fermi velocity", "method": {"name": "r²SCAN", "program": "The DFT code and BoltzTraP2 26.3.1", "known_error": "In our tests on 28 metals, its plasma frequencies missed the measured ones by 13% in the median and were mostly too high, most of all in the magnets Fe and FeSn, at 1.7 and 2.6 times the measured."}, "notes": ["BoltzTraP2 interpolated the bands from 243 irreducible k-points. The sums over the Fermi surface are at 300 K, without spin–orbit coupling. The plasma frequency is Drude's, unscreened. All electrons are taken to have one mean free path λ, which isn't calculated. Correlations that make electrons heavier are left out.", "These are the figures of the magnetic order that is given, and can change much with that order.", "The remaining notes are on the crystal's structure and ground state.", "r²SCAN can give a metal moments that are too large, or that the real one lacks, and can choose the wrong order."], "structure": {"cell": {"a": 4.272, "c": 5.969}, "sites": [["Sc", "1a", 0, 0, 0], ["Mn", "1d", 0.5, 0.5, 0.5], ["Cu", "4i", 0, 0.5, 0.2665], ["Zn", "1b", 0, 0, 0.5], ["Zn", "1c", 0.5, 0.5, 0]], "relaxed_in": "r²SCAN", "starting_structure": "a calculated one from the Open Quantum Materials Database"}, "values": {"plasma_frequency_eV": 4.73, "rms_fermi_velocity_1e5_m_per_s": 5.17, "resistivity_times_mean_free_path_1e-16_ohm_m2": 12.3, "lowest_plasma_frequency_eV": 3.55, "highest_plasma_frequency_eV": 5.23, "resistivity_times_mean_free_path_along_best_axis_1e-16_ohm_m2": 10.2, "resistivity_times_mean_free_path_along_worst_axis_1e-16_ohm_m2": 21.3}, "ground_state": {"method": "r²SCAN", "program": "dft", "energy_above_hull_meV_per_atom": 72, "magnetic_order": "antiferromagnetic"}, "notes_on_the_results": {"notes": ["The plasma frequency is 5.23 eV in the ab plane and 3.55 along c, with a root mean square of 4.73. On their own k-mesh, these sums have 0.44 states per eV and atom at the Fermi level.", "The resistivity times λ is 10.2 × 10⁻¹⁶ Ω m² in the ab plane and 21.3 along c, with a harmonic mean of 12.3."]}, "run_times": {"this_property": ["r²SCAN single point with band energies, 5 runs (16 atoms, 384 k-points, spin-polarised): from 13 s (bands at 45 k-points) to 1.7 min (bands at 320 k-points) on 16 vCPUs, summing to 4.7 min.", "BoltzTraP2, band interpolation and Boltzmann transport, 3 runs (16 atoms): from 9 s (18 bands, 45 irreducible k-points) to 12 s (20 bands, 105 irreducible k-points) on 4 vCPUs (AMD EPYC), summing to 32 s.", "Together these used 77 vCPU-minutes."]}}